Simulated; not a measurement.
{"formula": "NaTe3", "space_group": "P-3c1", "property": "electric field gradients and quadrupole couplings", "method": {"name": "r²SCAN+rVV10", "program": "dft", "known_error": "In our tests on 74 crystals, 83 quadrupole couplings of various elements lay typically 10% from the measured ones, and within 25% four times in five, though small ones can be far off."}, "notes": ["The gradients are for atoms at rest. Vzz is the tensor's principal value of largest size. A coupling is the size of eQVzz/h, for the isotope's tabulated quadrupole moment Q (Stone, IAEA, INDC(NDS)-0833, 2021). A site's number counts its element's sites in the structure's order.", "Spin–orbit coupling is left out, which can move the gradients at and beside Te. In our tests it moved some heavy elements' by next to nothing, and Bi's in Bi₂Se₃ by over half.", "The remaining notes are on the crystal's structure and ground state.", "Without spin–orbit coupling, a narrow gap in r²SCAN+rVV10 of a compound of Sb, Te, Hg or Tl can be too wide as well as too narrow."], "caution": "Some of these results are doubtful; see the notes after them.", "values": {"sites": {"Na1": {"Vzz_1e21_V_per_m2": -0.013, "asymmetry": 0.0, "Vzz_axis": "along c", "isotope": "23Na", "quadrupole_coupling_size_MHz": 0.034, "highest_NQR_line_MHz": 0.017}, "Na2": {"Vzz_1e21_V_per_m2": 0.061, "asymmetry": 0.0, "Vzz_axis": "along c", "isotope": "23Na", "quadrupole_coupling_size_MHz": 0.154, "highest_NQR_line_MHz": 0.077}, "Na3": {"Vzz_1e21_V_per_m2": -0.14, "asymmetry": 0.0, "Vzz_axis": "along c", "isotope": "23Na", "quadrupole_coupling_size_MHz": 0.353, "highest_NQR_line_MHz": 0.176}, "Te1": {"Vzz_1e21_V_per_m2": -72.9, "asymmetry": 0.78}, "Te2": {"Vzz_1e21_V_per_m2": -74.6, "asymmetry": 0.38}, "Te3": {"Vzz_1e21_V_per_m2": -72.0, "asymmetry": 1.0}}}, "structure": {"cell": {"a": 8.992, "c": 21.925}, "sites": [["Na", "4c", 0, 0, 0.1237], ["Na", "4d", "1/3", "2/3", 0.0408], ["Na", "4d", "1/3", "2/3", 0.2922], ["Te", "12g", 0.0071, 0.4819, 0.3779], ["Te", "12g", 0.1345, 0.3364, 0.2069], ["Te", "12g", 0.16, 0.3299, 0.4593]], "relaxed_in": "r²SCAN+rVV10", "starting_structure": "a calculated one from the Materials Project"}, "ground_state": {"method": "r²SCAN+rVV10", "program": "dft", "energy_above_hull_meV_per_atom": 6, "magnetic_order": "none"}, "notes_on_the_results": {"notes": ["Where the asymmetry is near 1, Vzz's sign and axis say little.", "The remaining notes are on the crystal's structure and ground state.", "The crystal lies 6 meV per atom above another structure of this formula, one from the Materials Project in space group P-3c1, which starts out like this one and relaxes to a lower minimum.", "The lower structure of this formula is probably the crystal itself, calculated on other k-points, so the energy above the hull may be only their error."]}, "run_times": {"this_property": ["r²SCAN+rVV10 single point with electric field gradients (48 atoms, 36 k-points): 26 s on 16 vCPUs (AMD EPYC)."]}}